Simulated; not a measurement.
{"formula": "Zr2RuPtSb2", "space_group": "I-42d", "property": "Mössbauer parameters", "of": {"nucleus": "99Ru"}, "method": {"name": "r²SCAN", "program": "dft", "known_error": "In our tests its isomer shifts missed 11 measured ones by 0.06 mm/s on average, of a range of 1.9."}, "notes": ["The parameters are for atoms at rest. Velocities are for the γ ray of 89.4 keV. The coupling is eQVzz, for the excited level's tabulated quadrupole moment Q of +231 mb (Stone, IAEA, INDC(NDS)-0833, 2021).", "The isomer shift is against Ru metal, from the density at the nucleus by a straight line that is fitted to the measured shifts of 11 sites. Four of those are complex ions, which we calculated in salts of our own choice. We haven't compared this nucleus's calculated couplings with measured ones.", "Spin–orbit coupling is left out, which can move the gradients at and beside Pt and Sb. In our tests it moved some heavy elements' by next to nothing, and Bi's in Bi₂Se₃ by over half.", "The remaining notes are on the crystal's structure and ground state.", "The gap in r²SCAN is typically 20 to 30% too narrow, by our tests."], "structure": {"cell": {"a": 6.347, "c": 12.655}, "sites": [["Zr", "8d", 0.2464, 0.25, 0.125], ["Ru", "4a", 0, 0, 0], ["Pt", "4b", 0, 0, 0.5], ["Sb", "8d", 0.7597, 0.25, 0.125]], "relaxed_in": "r²SCAN", "starting_structure": "a calculated one from the Open Quantum Materials Database"}, "values": {"sites": {"Ru": {"isomer_shift_mm_per_s": -0.35, "quadrupole_coupling_mm_per_s": 0.04, "Vzz_1e21_V_per_m2": 0.55, "asymmetry": 0, "Vzz_axis": "along c"}}}, "ground_state": {"method": "r²SCAN", "program": "dft", "energy_above_hull_meV_per_atom": 0, "magnetic_order": "none"}, "notes_on_the_results": {"notes": ["By Löwdin's projections, Ru's d orbitals hold 7.61 electrons, and dxy + dx²−y² − (dxz + dyz)/2 − dz² is +0.02, with z along the axis of Vzz. These counts move charge from anions to cations, so they compare only between sites with like neighbours, and to about 0.03 electron. A positive imbalance makes Vzz more positive, but uneven p orbitals, which aren't counted, often outweigh it."]}, "run_times": {"this_property": ["r²SCAN single point with electric field gradients (12 atoms, 147 k-points): 27 s on 4 vCPUs (AMD EPYC).", "r²SCAN single point (12 atoms, 147 k-points): 31 s on 4 vCPUs (AMD EPYC).", "Together these used 3.9 vCPU-minutes."]}}